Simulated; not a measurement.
{"material": "amorphous SiO₂/largely crystalline HfO₂ with an oxide layer of 50% Nb and 50% Zr, at 10.9×10¹⁴ cations/cm²", "family": "thinner and thicker dipole layers between amorphous silica and largely crystalline hafnia", "design": {"dopant": "Zr", "codopant": "Nb", "share": 50, "cations": 12}, "added_cations_1e14_per_cm2": {"Nb": 5.44, "Zr": 5.44}, "method": "Learned potentials made this structure. NEP89 quenched the two films, and PET-MAD relaxed them, and then, with every mass set to 25 u, melted the middle of the stack at 5000 K, held it at 3200 K for 4.5 ps, cooled it to 1400 K in 9 ps and then to 100 K, and relaxed it. r²SCAN at 500 eV (PAW, Γ point, dipole correction) then relaxed it for up to 12 steps, towards 0.12 eV/Å. Atoms tagged 0 stayed where the potentials put them, and those tagged 2 moved as one body. The undoped stacks' and crystalline oxides' values were calculated beforehand in the DFT code, with the same PAW files. A threshold shift is the vacuum step of a blank, which is the same stack with a layer of HfO₂, less this stack's. The blank's layer has as many cations as this one. What HSE06 adds to the blank is taken from a blank with eight. No cell was tested for whether bonds still join the silica to the hafnia.", "check_against_measurements": "At this dose the method failed its check. With La, Al and Y, mean shifts from the blank were 0.37 V off, where predicting no shift gives 0.29, though the three came out in the measured order. From the stack with no layer, which wasn't the check's zero, they were 0.20 V off. The measured values were interpolated or scaled from other doses, and the other elements and quantities are unchecked at this one. No measured shift was compared for Nb. No measured shift was compared for Zr.", "limits": "There is no silicon channel, gate metal or fixed charge, and the layer was put at the interface by hand. The potentials have no explicit long-range electrostatics. PET-MAD's energies favour large dipoles more than r²SCAN's do, so it probably exaggerates differences between layers. The slab's free faces can set its gap. The melt's height is fixed by an assumed volume for each oxide, which the added thickness mostly repeats.", "note": "This is one small glass. Its step scatters from glass to glass by 0.6 to 1.2 V, depending on the layer, so only the mean of many is a prediction. A state's shares are as the DFT code divides it among the atoms, and another division would give other shares.", "zero_of_the_shifts": "The blank only adds HfO₂ to HfO₂, which should shift nothing, yet its vacuum step lies 0.41 ± 0.05 V from that of the stack with no layer, for an unknown cause. So the zero of these shifts is unsure by about that much, and those from the blank were mostly more negative than the measured ones. This layer's mean shift is negative from the blank and positive from the stack with no layer, so the calculation doesn't show which way it moves a threshold.", "threshold_shift_of_all_cells_V": {"mean": -0.252, "standard_error": 0.07, "cells": 127, "mean_from_the_stack_with_no_layer": 0.148}, "r2SCAN": {"vacuum_step_hafnia_less_silica_eV": -1.587, "slab_gap_eV": 3.266, "highest_filled_state_shares": {"Si": 0.0, "O": 0.95, "Hf": 0.01, "Zr": 0.02, "Nb": 0.02}, "lowest_empty_state_shares": {"Si": 0.0, "O": 0.31, "Hf": 0.05, "Zr": 0.02, "Nb": 0.62}, "threshold_shift_V": 0.239, "largest_force_left_eV_per_angstrom": 0.323, "dopants": {"Nb": {"effective_coordination_number": 4.9, "oxygen_bond_angstrom": 1.937, "share_of_its_oxygens_on_Si": 0.21, "share_of_its_oxygens_on_Hf": 0.41}, "Zr": {"effective_coordination_number": 5.22, "oxygen_bond_angstrom": 2.067, "share_of_its_oxygens_on_Si": 0.23, "share_of_its_oxygens_on_Hf": 0.52}}, "Si_O_Si_bridges": 41, "oxygens_on_one_Si": 14, "O_O_bonds": 0}, "structure_from_the_learned_potentials": {"cell_angstrom": [10.5, 10.5, 31.0], "elements": "Si O Si Si Si O O O O Si O O Si O O O O O Si O O Si O O Si Si O Si O Si O O O O Si O O Si O Si O O O Si Si O Si Si Si O Si O O O Si O O O O O O O O Si O O O O O Si O O O Hf Hf Hf Hf Hf Hf O Hf O Hf O O O O O Hf Hf O O O O Hf O O O Hf O O O O O Hf O O O O Hf Hf Hf Hf O O O O O O O O Hf O Hf O O O Hf O O O O Hf O O O O Hf O Hf O O Hf O O O Zr Nb O Nb O O O Nb O O Zr O O O O Zr O Zr O O Zr O O O Nb O O O O Zr O O Nb Nb O O O", "tags": "111101100011101111100011001001100010010001111001001111000110010000110111121221211111212122211222211112121211212212112211112112211122112222221222111111111111111111111111111111111111111", "positions_angstrom": [[10.411, 5.824, 13.653], [7.808, 2.18, 12.1], [6.972, 8.624, 11.772], [2.289, 7.263, 9.514], [8.864, 7.868, 6.4], [0.263, 2.007, 12.564], [1.545, 5.91, 10.059], [5.533, 2.681, 6.737], [7.373, 4.471, 6.097], [2.384, 2.802, 8.953], [3.672, 9.289, 12.755], [9.601, 4.503, 10.282], [5.215, 6.022, 11.74], [10.433, 10.126, 8.628], [4.339, 10.088, 10.404], [8.645, 1.054, 9.878], [6.889, 10.258, 11.745], [3.544, 1.944, 9.693], [8.315, 7.339, 9.401], [9.747, 3.645, 5.448], [7.304, 3.575, 8.541], [9.928, 2.061, 5.829], [5.667, 7.605, 11.602], [2.1, 0.498, 11.524], [4.35, 5.27, 8.857], [6.373, 3.944, 7.248], [2.374, 8.41, 10.66], [0.784, 9.171, 7.616], [3.167, 4.187, 8.738], [0.016, 5.857, 10.57], [2.984, 6.596, 16.74], [6.188, 0.344, 5.719], [8.029, 0.079, 7.564], [1.421, 7.861, 8.302], [1.566, 2.042, 11.6], [2.064, 2.247, 7.49], [4.922, 0.519, 8.071], [5.018, 0.377, 16.313], [10.311, 8.581, 6.479], [8.949, 4.845, 6.23], [3.718, 6.763, 8.937], [10.029, 7.144, 14.515], [6.304, 5.551, 12.965], [8.477, 4.596, 9.08], [4.751, 0.917, 9.605], [1.906, 10.106, 6.933], [2.13, 1.106, 6.356], [7.394, 1.102, 10.96], [5.07, 1.144, 6.571], [5.334, 5.141, 7.589], [3.901, 8.951, 14.294], [4.709, 7.55, 14.479], [6.081, 1.608, 10.169], [7.597, 5.895, 9.508], [7.746, 10.481, 5.958], [3.649, 1.097, 5.773], [9.071, 6.394, 5.725], [5.156, 5.208, 10.318], [4.431, 4.798, 14.83], [9.815, 1.931, 7.458], [0.899, 1.515, 5.358], [4.842, 10.169, 14.88], [9.45, 4.824, 7.787], [9.256, 0.728, 8.396], [8.181, 7.773, 7.885], [7.981, 8.925, 5.518], [8.522, 2.796, 15.456], [6.892, 0.975, 20.108], [8.751, 1.072, 5.241], [3.079, 9.708, 11.335], [7.725, 8.442, 10.354], [1.217, 2.635, 10.081], [3.352, 3.241, 20.211], [6.963, 9.066, 25.33], [5.232, 7.446, 20.479], [8.713, 6.482, 24.231], [5.211, 1.23, 24.228], [3.354, 4.848, 21.685], [5.211, 6.48, 24.232], [10.191, 6.002, 19.923], [6.996, 4.716, 21.696], [3.605, 1.025, 16.823], [8.685, 2.132, 20.163], [3.745, 6.07, 20.099], [1.71, 10.361, 25.699], [8.731, 3.627, 21.62], [10.466, 5.073, 23.752], [1.631, 3.559, 21.916], [10.462, 9.069, 25.331], [1.711, 6.48, 24.235], [10.459, 10.323, 23.747], [1.634, 9.056, 21.657], [6.324, 1.309, 16.427], [3.46, 10.318, 23.744], [10.462, 3.816, 25.332], [6.963, 2.343, 23.941], [1.71, 2.667, 25.756], [3.766, 8.789, 19.862], [8.689, 7.393, 20.231], [5.237, 8.908, 21.921], [8.747, 6.172, 22.06], [8.713, 7.918, 25.758], [8.694, 4.205, 18.307], [5.211, 10.359, 25.701], [6.96, 10.079, 21.6], [10.463, 7.599, 23.94], [5.378, 6.917, 18.285], [1.901, 1.06, 22.068], [8.71, 10.359, 25.705], [3.416, 9.931, 21.652], [8.713, 1.231, 24.23], [3.462, 9.066, 25.329], [10.36, 9.905, 21.606], [1.712, 7.92, 25.759], [6.915, 6.068, 20.225], [6.791, 3.48, 19.882], [6.964, 10.316, 23.745], [3.461, 7.592, 23.943], [3.464, 0.801, 20.05], [8.629, 8.817, 21.796], [1.677, 8.917, 17.745], [6.787, 8.368, 17.682], [10.461, 2.351, 23.938], [10.376, 10.048, 17.901], [8.97, 1.345, 18.194], [6.963, 7.593, 23.942], [8.709, 5.109, 25.702], [3.165, 10.04, 18.39], [8.614, 0.924, 22.002], [9.887, 8.993, 19.599], [5.212, 2.667, 25.755], [3.458, 5.066, 23.749], [10.491, 4.894, 21.61], [5.199, 0.957, 22.073], [6.959, 5.067, 23.747], [3.461, 2.344, 23.941], [5.21, 5.108, 25.705], [3.46, 3.815, 25.332], [8.713, 2.667, 25.758], [1.709, 1.232, 24.227], [5.176, 6.197, 22.137], [5.212, 7.918, 25.755], [6.962, 3.815, 25.33], [1.712, 5.11, 25.711], [0.002, 0.99, 20.376], [6.963, 7.762, 15.716], [6.889, 5.106, 18.214], [8.275, 1.237, 16.345], [6.877, 8.684, 19.86], [3.616, 5.63, 18.179], [1.469, 5.587, 14.229], [8.091, 6.951, 18.235], [1.54, 0.933, 18.36], [1.688, 2.19, 20.538], [8.485, 0.294, 14.631], [3.781, 5.67, 12.439], [1.272, 7.571, 16.005], [0.61, 3.434, 17.072], [0.175, 3.378, 19.95], [5.085, 9.694, 17.484], [2.584, 3.163, 12.264], [9.119, 2.539, 13.489], [0.049, 6.233, 12.116], [1.632, 1.935, 16.445], [0.021, 0.884, 16.163], [7.8, 8.27, 13.11], [8.572, 8.718, 14.942], [5.212, 3.665, 21.907], [1.701, 6.046, 22.106], [4.919, 4.316, 17.961], [2.897, 4.398, 13.716], [1.995, 4.89, 18.646], [9.548, 4.476, 13.679], [10.218, 8.827, 16.266], [9.848, 7.106, 9.803], [5.196, 2.244, 20.489], [2.472, 8.851, 15.008], [2.43, 2.99, 14.89], [5.86, 6.052, 14.746], [0.02, 4.807, 18.208], [8.141, 9.729, 17.05], [6.77, 5.234, 16.143], [0.143, 6.181, 17.058]]}, "structure_after_r2SCAN": {"cell_angstrom": [10.5, 10.5, 31.0], "elements": "Si O Si Si Si O O O O Si O O Si O O O O O Si O O Si O O Si Si O Si O Si O O O O Si O O Si O Si O O O Si Si O Si Si Si O Si O O O Si O O O O O O O O Si O O O O O Si O O O Hf Hf Hf Hf Hf Hf O Hf O Hf O O O O O Hf Hf O O O O Hf O O O Hf O O O O O Hf O O O O Hf Hf Hf Hf O O O O O O O O Hf O Hf O O O Hf O O O O Hf O O O O Hf O Hf O O Hf O O O Zr Nb O Nb O O O Nb O O Zr O O O O Zr O Zr O O Zr O O O Nb O O O O Zr O O Nb Nb O O O", "tags": "111101100011101111100011001001100010010001111001001111000110010000110111121221211111212122211222211112121211212212112211112112211122112222221222111111111111111111111111111111111111111", "positions_angstrom": [[10.424, 5.757, 13.612], [7.744, 2.14, 12.059], [6.9, 8.53, 11.781], [2.271, 7.221, 9.489], [8.864, 7.868, 6.4], [0.223, 2.06, 12.529], [1.505, 5.858, 9.957], [5.533, 2.681, 6.737], [7.373, 4.471, 6.097], [2.384, 2.802, 8.953], [3.444, 9.181, 12.79], [9.573, 4.485, 10.287], [5.116, 5.948, 11.738], [10.433, 10.126, 8.628], [4.257, 10.047, 10.436], [8.624, 1.007, 9.883], [6.887, 10.177, 11.786], [3.518, 1.914, 9.697], [8.279, 7.324, 9.398], [9.747, 3.645, 5.448], [7.304, 3.575, 8.541], [9.928, 2.061, 5.829], [5.558, 7.543, 11.626], [1.978, 0.421, 11.469], [4.35, 5.27, 8.857], [6.373, 3.944, 7.248], [2.307, 8.332, 10.66], [0.784, 9.171, 7.616], [3.167, 4.187, 8.738], [0.006, 5.83, 10.54], [2.812, 6.292, 16.804], [6.188, 0.344, 5.719], [8.029, 0.079, 7.564], [1.421, 7.861, 8.302], [1.524, 1.985, 11.561], [2.064, 2.247, 7.49], [4.922, 0.519, 8.071], [4.908, 0.134, 16.253], [10.311, 8.581, 6.479], [8.949, 4.845, 6.23], [3.718, 6.763, 8.937], [10.103, 7.062, 14.501], [6.229, 5.4, 12.886], [8.47, 4.588, 9.072], [4.703, 0.859, 9.614], [1.906, 10.106, 6.933], [2.13, 1.106, 6.356], [7.364, 1.014, 10.959], [5.07, 1.144, 6.571], [5.334, 5.141, 7.589], [3.772, 8.73, 14.282], [4.58, 7.329, 14.391], [6.043, 1.512, 10.188], [7.579, 5.875, 9.49], [7.746, 10.481, 5.958], [3.649, 1.097, 5.773], [9.071, 6.394, 5.725], [5.138, 5.166, 10.305], [4.343, 4.599, 14.848], [9.815, 1.931, 7.458], [0.899, 1.515, 5.358], [4.766, 9.924, 14.824], [9.45, 4.824, 7.787], [9.256, 0.728, 8.396], [8.181, 7.773, 7.885], [7.981, 8.925, 5.518], [8.327, 2.442, 15.22], [6.694, 0.4, 19.997], [8.751, 1.072, 5.241], [2.976, 9.638, 11.337], [7.603, 8.39, 10.332], [1.197, 2.628, 10.063], [3.187, 2.73, 20.076], [6.748, 8.458, 25.177], [4.989, 6.884, 20.265], [8.498, 5.874, 24.078], [4.996, 0.623, 24.075], [3.159, 4.294, 21.53], [4.996, 5.872, 24.079], [10.058, 5.491, 19.785], [6.821, 4.181, 21.522], [3.494, 0.761, 16.772], [8.43, 1.592, 20.077], [3.421, 5.491, 19.838], [1.495, 9.753, 25.546], [8.574, 3.078, 21.492], [10.251, 4.466, 23.598], [1.434, 3.015, 21.748], [10.247, 8.461, 25.178], [1.496, 5.873, 24.082], [10.243, 9.715, 23.593], [1.438, 8.482, 21.491], [6.206, 1.076, 16.353], [3.245, 9.71, 23.591], [10.247, 3.209, 25.179], [6.748, 1.736, 23.787], [1.494, 2.059, 25.603], [3.623, 8.322, 19.658], [8.536, 6.857, 20.07], [5.017, 8.296, 21.776], [8.537, 5.599, 21.904], [8.498, 7.31, 25.605], [8.501, 3.819, 18.137], [4.996, 9.751, 25.548], [6.747, 9.47, 21.467], [10.248, 6.991, 23.787], [5.225, 6.456, 18.11], [1.615, 0.488, 21.887], [8.495, 9.752, 25.552], [3.214, 9.337, 21.508], [8.498, 0.623, 24.077], [3.247, 8.459, 25.176], [10.165, 9.361, 21.445], [1.496, 7.313, 25.606], [6.721, 5.551, 20.06], [6.648, 2.903, 19.814], [6.749, 9.709, 23.592], [3.246, 6.985, 23.79], [3.297, 0.298, 19.995], [8.438, 8.248, 21.679], [1.503, 8.726, 17.784], [6.597, 8.008, 17.616], [10.246, 1.743, 23.784], [10.224, 9.845, 17.968], [8.768, 0.994, 18.09], [6.748, 6.986, 23.788], [8.494, 4.501, 25.549], [3.085, 9.732, 18.274], [8.45, 0.35, 21.853], [9.663, 8.498, 19.483], [4.997, 2.059, 25.602], [3.243, 4.458, 23.596], [10.303, 4.346, 21.45], [5.004, 0.36, 21.947], [6.744, 4.46, 23.594], [3.246, 1.736, 23.788], [4.995, 4.5, 25.552], [3.245, 3.207, 25.179], [8.498, 2.06, 25.605], [1.494, 0.625, 24.074], [4.913, 5.62, 21.928], [4.997, 7.31, 25.602], [6.747, 3.207, 25.177], [1.496, 4.502, 25.558], [-0.198, 0.394, 20.111], [6.811, 7.419, 15.647], [6.745, 4.733, 17.979], [8.145, 0.899, 16.2], [6.654, 8.161, 19.758], [3.433, 5.012, 17.966], [1.392, 5.32, 14.226], [7.928, 6.566, 18.089], [1.484, 0.822, 18.359], [1.516, 1.647, 20.35], [8.423, -0.121, 14.627], [3.694, 5.522, 12.426], [1.142, 7.381, 16.115], [0.001, 3.164, 16.51], [0.02, 2.886, 19.742], [4.973, 9.41, 17.397], [2.635, 2.981, 12.25], [9.054, 2.669, 13.372], [0.162, 6.146, 12.092], [1.486, 1.844, 16.475], [-0.009, 0.565, 16.215], [7.73, 8.062, 13.08], [8.473, 8.394, 14.97], [5.034, 3.103, 21.807], [1.516, 5.487, 21.959], [4.873, 3.85, 17.759], [2.851, 4.191, 13.717], [1.95, 3.829, 17.959], [9.335, 4.596, 13.667], [9.993, 8.495, 16.438], [9.801, 7.112, 9.864], [5.026, 1.702, 20.407], [2.41, 8.607, 15.128], [2.368, 2.784, 14.893], [5.777, 5.848, 14.668], [-0.157, 4.297, 17.982], [7.844, 9.433, 16.943], [6.739, 4.908, 15.95], [0.119, 5.863, 17.122]]}, "run_times": ["melt and quench of 2 cells with the learned potential PET-MAD, 64 runs (183 atoms): 2,606 to 5,944 s each on 4 vCPUs (AMD EPYC, Intel Xeon).", "r²SCAN relaxation, 127 runs (183 atoms): 111 to 763 s each on 16 vCPUs (AMD EPYC, Intel Xeon).", "HSE06 single point, 4 runs (183 atoms): 611 to 882 s each on 16 vCPUs (AMD EPYC, Intel Xeon)."]}